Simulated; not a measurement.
{"formula": "Mg2Rh4GaGe", "space_group": "P4/mmm", "property": "optical response and colour of a metal", "method": {"name": "r²SCAN", "program": "dft", "known_error": "In our tests on 21 metals, its reflectance near 633 nm missed the measured one by 4 percentage points in the median, but by 19 to 28 in copper, TiN and AuAl₂, and in an earlier test by 38 in VN."}, "notes": ["The spectrum is that of independent particles, without local fields or spin–orbit coupling. The free electrons' damping isn't calculated, but taken as 0.1 eV. The transitions between bands are smeared by 0.1 eV, and their lifetimes, which would smooth peaks and dips, are left out.", "A reflectance is a flat surface's at normal incidence, and the colour is that of its mirror reflection in daylight. They and ε are means over polarisations. The film is free-standing and has that mean ε, and the sunlight is AM1.5G. The sphere is far smaller than the wavelength, and a value for a range is a mean over photon energy.", "The lowest plasmon is taken as the first energy at which ε₁ rises through zero with an ε₂ under 2, or under 5 if that zero is sharp. The strongest peak of energy loss can lie far higher. Over 8 eV ε₁ often grazes zero, so the plasmon can be many eV wide, and another zero could have counted. Its energy hasn't been tested against measurement."], "values": {"unscreened_plasma_energy_of_free_electrons_eV": 4.61, "least_unscreened_plasma_energy_over_polarisations_eV": 4.5, "polarisation_of_plasmon_and_onset": "none, as they are those of the mean ε", "lowest_plasmon_eV": 18.76, "interband_onset_eV": null, "reflectance_percent": {"450 nm": 47, "550 nm": 49, "633 nm": 51, "650 nm": 52}, "permittivity_at_633_nm": {"ε1": 1.2, "ε2": 18}, "interband_ε2": {"0.5 eV": 16, "0.75 eV": 17, "1 eV": 20, "1.25 eV": 24, "1.5 eV": 23, "2 eV": 18, "3 eV": 12, "5 eV": 5.4}, "colour_CIELAB": {"L*": 76, "a*": -1, "b*": 2, "C*": 3}, "sunlight_absorbed_by_an_opaque_piece_percent": 46, "daylight_through_a_10_nm_film_percent": 26, "width_of_hyperbolic_range_eV": 0.0, "absorption_of_a_small_sphere_in_water_um2_per_um3": {"400 to 700 nm": 17, "700 to 1350 nm": 5.8}, "mean_interband_ε2_from_800_to_2500_nm": 20}, "structure": {"cell": {"a": 4.276, "c": 6.052}, "sites": [["Mg", "1a", 0, 0, 0], ["Mg", "1d", 0.5, 0.5, 0.5], ["Rh", "4i", 0, 0.5, 0.247], ["Ga", "1b", 0, 0, 0.5], ["Ge", "1c", 0.5, 0.5, 0]], "relaxed_in": "r²SCAN", "starting_structure": "a calculated one from the Open Quantum Materials Database"}, "ground_state": {"method": "r²SCAN", "program": "dft", "energy_above_hull_meV_per_atom": 0, "magnetic_order": "none"}, "notes_on_the_results": {"notes": ["The free electrons' plasma energy is 4.61 eV (4.7 across c and 4.5 along c). The mean ε₁ first rises through zero at 0.91 eV, but with an ε₂ of 21 that is too damped to count as a plasmon. The lowest zero that is sharp, or has little loss, is the plasmon at 18.76 eV.", "Up to 8 eV, the mean ε₂ of the transitions between bands has local peaks of 24 at 1.3 eV and 9.8 at 5.3 eV. It is already over 1 at 0.3 eV, the lowest energy that is looked at, so no onset is given. A clear window, in which it stays under 1 just above the plasmon, is looked for only where the plasmon lies under 5 eV.", "Between 0.5 and 5 eV, a small sphere of it in water absorbs with its most prominent peak at 4.36 eV, where its cross-section for each volume is 62 μm² per μm³ and ε is −0.38 + 5.5i. The sphere's plasmon needs ε₁ near −3.5 and a small ε₂.", "From 3.14 eV to 3.42 eV, ε₁ is negative for one polarisation and positive for another, and that is the widest of several such stretches. But to count as hyperbolic it has to be larger in size than ε₂ in both, and no such range is 0.05 eV wide. Within that stretch it comes nearest at 3.38 eV, where ε is −0.27 + 12i across c and 0.27 + 12i along c."]}, "run_times": {"this_property": ["r²SCAN single point with independent-particle optics (8 atoms, 490 k-points, 245-point k-mesh for the optics, 113 bands, k·p interpolation between the k-points): 59 s on 4 vCPUs (Intel Xeon)."]}}